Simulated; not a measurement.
{"property": "how strain changes a hop's barrier", "host": "α-Al2O3", "formula": "Al2O3", "defect": "an interstitial F", "symbol": "F_i", "method": "Plane-wave PAW DFT in our DFT code, in a supercell of 190 sites with one k-point away from Γ, Gaussian smearing of 0.01 eV and no symmetry, at 0 K and without vibrations, dispersion or spin–orbit coupling. The starts are the lowest form and the highest saddle of the lowest path for long-range travel that a search with elastic bands had found in r²SCAN, without strain and with an older build. r²SCAN relaxed the atoms to 0.005 eV/Å without strain, and to 0.01 at each strain of the series. The saddle, to twice those forces, came from a minimum-mode search that tested its curvature and order once but not its ends, and was mostly followed by relaxations across that mode and our own Newton steps along it. HSE06 and PBEsol each moved the atoms again, without strain. Each method has its own lattice and elastic constants, and its cutoff's middle is 570 eV in r²SCAN, 510 eV in HSE06 and 510 eV in PBEsol. Each relaxed cell was searched for lower electronic states. A strained one starts from the unstrained structure and magnetic order, so another form may come lower under strain. Dipoles come from the stress less the perfect supercell's, averaged over the defect's own symmetry. Charged formation energies have Kumagai and Oba's correction, with r²SCAN's static permittivity and its slope in the strain. Their dipoles take the band edge's own slope, in place of the program's estimated offset. A barrier is a plain difference of energies.", "known_error": "This kind missed its check against measurements. The main methods missed five measured migration volumes, all small, by 93% of their mean size on average. Only one was in a host with a gap, germanium, where r²SCAN has the right sign but over twice the size. No saddle's anisotropy was checked. A migration volume can depend on the supercell's size, mostly in oxides and Ge. In r²SCAN a larger supercell changed 13 of 77 migration volumes by over 10% and 0.5 Å³, with a median of 19% among those. Ten of them were among the 32 in oxides, and two among the five in Ge.", "definitions": "Strain and stress are positive in tension. The conventional cell's a lies along x and its b in the plane of x and y, and tensors are listed as xx, yy, zz, yz, xz and xy. The elastic dipole is minus the formation energy's slope in the strain, with the atoms' chemical potentials fixed. The relaxation volume is that energy's slope in the pressure, where 1 Å³ is 6.24 meV/GPa. It's the crystal's change of volume at a fixed number of sites. An atom's listed neighbours are only its nearest, and may leave out bonds that are over about a tenth longer. A charged defect's values depend on where its electrons go, and have the Fermi level tied to the valence band's top unless they name the conduction band. Where a strain splits either edge, dipoles and slopes take its mean. The barrier is the saddle's energy over the lowest form's, which needn't lie beside it, and leaves out the defect's formation. The migration dipole is the saddle's less the mean over the lowest form's orientations, and a positive migration volume means that pressure raises the barrier. Under biaxial strain the crystal is a film on the named plane with a free face, and under uniaxial stress a bar along the named direction with free sides, both by linear elasticity. Slopes are for the printed orientation under each equivalent plane or direction. The series takes at each sign the one that lowers the energy most, as if the defect could turn, and does so for the form and the saddle separately, so it gives the easiest copy of this hop, which needn't be enough for long-range travel. The barrier's slopes hold only while a strain splits the lowest form's orientations by less than kT.", "notes": ["This charge needn't be the stable one at a given Fermi level."], "host_crystal": {"space_group": "R-3c", "a_b_c_Å": {"r²SCAN": [4.759, 4.759, 12.996], "HSE06": [4.753, 4.753, 12.98], "PBEsol": [4.774, 4.774, 13.014]}, "volume_per_atom_Å3": {"r²SCAN": 8.5, "HSE06": 8.46, "PBEsol": 8.56}, "bulk_modulus_GPa": {"r²SCAN": 255, "HSE06": 258, "PBEsol": 242}, "elastic_constants_in_r²SCAN_GPa": {"C11": 499, "C12": 162, "C13": 119, "C14": 22, "C24": -22, "C33": 503, "C44": 150, "C56": 22, "C66": 168}, "band_gap_eV": {"r²SCAN": 7.15, "HSE06": 8.17, "PBEsol": 6.04}, "gap_under_pressure_meV_per_GPa": {"r²SCAN": 49.6, "HSE06": 51.3, "PBEsol": 49.4}}, "lowest_form": {"charge": -1, "net_spin_μB": 0, "structure_in_r²SCAN": {"point_group_within_0.1_Å": "-3", "in_words": "One F lies between the sites, with 2 Al at 1.79 Å.", "nearest_atoms_Å": ["F 0.00 0.00 0.00", "Al 0.00 0.00 1.79", "Al 0.00 0.00 -1.79"]}, "Bader_charges_and_volumes_in_r²SCAN": "F -0.94 e and 8.2 Å³; the perfect host's Al +2.60 e and 3.1 Å³; the perfect host's O -1.73 e and 12.1 Å³", "elastic_dipole_eV": {"r²SCAN": [20.5, 20.5, 1.0, 0.0, 0.0, 0.0], "HSE06": [20.4, 20.4, 1.0, 0.0, 0.0, 0.0], "PBEsol": [19.0, 19.0, 0.8, 0.0, 0.0, 0.0]}, "relaxation_volume_Å3": {"r²SCAN": 8.5, "HSE06": 8.4, "PBEsol": 8.3}, "relaxation_volume_with_the_Fermi_level_at_the_conduction_band_Å3": {"r²SCAN": 0.6, "HSE06": 0.2, "PBEsol": 0.4}}, "saddle": {"charge": -1, "net_spin_μB": 0, "structure_in_r²SCAN": {"point_group_within_0.1_Å": "2", "in_words": "One F lies between the sites, with 4 Al at 1.92 to 1.96 Å and 5 O at 2.03 to 2.29 Å. One O has 1 Al at 1.72 Å, 2 Al at 1.87 to 1.95 Å and 1 F at 2.03 Å, and lies 0.77 Å from a site of O, which in the perfect crystal has 4 neighbours at a mean 1.91 Å. The host's other largest moves are O by 0.77 Å.", "nearest_atoms_Å": ["O 0.37 -0.92 0.25", "F -0.37 0.92 -0.25", "Al 0.96 -1.91 -1.03", "Al -1.42 -0.49 0.61", "Al 0.94 1.10 -1.64", "Al 0.94 0.72 1.15", "Al -1.42 2.33 -1.11", "O 0.37 2.74 -0.74", "O -2.52 0.92 -0.25", "O -0.72 1.08 -2.50", "O -0.72 0.74 2.01"]}, "Bader_charges_and_volumes_in_r²SCAN": "F -0.97 e and 8.6 Å³; O -1.68 e and 11.3 Å³", "elastic_dipole_eV": {"r²SCAN": [22.9, 25.8, 8.2, -10.0, 0.0, 0.0], "HSE06": [22.9, 25.7, 8.3, -10.0, 0.0, 0.0], "PBEsol": [22.0, 23.6, 7.0, -9.0, 0.0, 0.0]}, "relaxation_volume_Å3": {"r²SCAN": 11.7, "HSE06": 11.5, "PBEsol": 11.4}, "relaxation_volume_with_the_Fermi_level_at_the_conduction_band_Å3": {"r²SCAN": 3.7, "HSE06": 3.3, "PBEsol": 3.5}}, "hop": {"largest_moves_between_its_ends": "F by (0.0, 2.8, 2.2) Å", "barrier_eV": {"r²SCAN": 2.39, "HSE06": 2.36, "PBEsol": 2.23}, "migration_dipole_eV": {"r²SCAN": [2.4, 5.3, 7.2, -10.0, 0.0, 0.0], "HSE06": [2.5, 5.2, 7.2, -10.0, 0.0, 0.0], "PBEsol": [3.1, 4.7, 6.2, -9.0, 0.0, 0.0]}, "migration_volume_Å3": {"r²SCAN": 3.2, "HSE06": 3.1, "PBEsol": 3.1}, "slopes_of_the_barrier": {"meV_per_%_of_biaxial_strain": {"(0 0 1)": {"r²SCAN": -43, "HSE06": -42, "PBEsol": -46}}, "meV_per_%_of_strain_under_uniaxial_stress": {"[1 0 0]": {"r²SCAN": -16, "HSE06": -15, "PBEsol": -21}, "[0 1 0], [1 1 0]": {"r²SCAN": -15, "HSE06": -14, "PBEsol": -14}}}, "classical_rates_with_an_assumed_prefactor_of_1e13_per_s": {"at_400_°C": {"log10_of_hops_per_s": {"r²SCAN": -4.9, "HSE06": -4.7, "PBEsol": -3.7}, "factor_at_1_GPa_of_pressure": {"r²SCAN": 0.71, "HSE06": 0.71, "PBEsol": 0.72}, "range_of_the_methods_in_decades": 1.2}, "at_1000_°C": {"log10_of_hops_per_s": {"r²SCAN": 3.5, "HSE06": 3.6, "PBEsol": 4.2}, "factor_at_1_GPa_of_pressure": {"r²SCAN": 0.83, "HSE06": 0.84, "PBEsol": 0.84}, "range_of_the_methods_in_decades": 0.6}}}, "agreement_of_the_methods": "Each of the defect's volumes and slopes has 3 methods. Of the 7 that aren't close to zero, they agree on every sign, and their range is a median 8% of the largest size. With r²SCAN in VASP at 600 eV, on the same lattice, elastic constants and k-points, the migration volume is 3.2 Å³ against 3.2, which differs by 0% of the host's volume per atom. Its dipole's components change by up to 0.1 eV and its principal values by 0.1, of at most 16.4.", "series_in_r²SCAN": {"hydrostatic_pressure": {"volume_change_%": [-1.5, 0.0, 1.5], "pressure_GPa": [3.96, 0.0, -3.71], "lowest_form": {"mean_distance_from_F_to_its_2_nearest_Al_Å": [1.789, 1.793, 1.798]}, "saddle": {"mean_distance_from_F_to_its_4_nearest_Al_Å": [1.928, 1.938, 1.948]}, "barrier_eV": [2.465, 2.389, 2.313]}, "biaxial_strain_on_(0 0 1)": {"strain_%": [-2.0, -1.0, 0.0, 1.0, 2.0], "stress_GPa": [-12.97, -6.27, 0.0, 5.85, 11.31], "volume_change_per_unit_strain": 1.53, "lowest_form": {"mean_distance_from_F_to_its_2_nearest_Al_Å": [1.815, 1.803, 1.793, 1.785, 1.778]}, "saddle": {"mean_distance_from_F_to_its_4_nearest_Al_Å": [1.916, 1.927, 1.938, 1.949, 1.961]}, "barrier_eV": [2.49, 2.436, 2.389, 2.349, 2.314]}, "uniaxial_stress_along_[1 0 0]_unless_another_is_named": {"strain_%": [-1.0, 0.0, 1.0], "stress_GPa": [-4.31, 0.0, 4.23], "volume_change_per_unit_strain": 0.54, "lowest_form": {"mean_distance_from_F_to_its_2_nearest_Al_Å": [1.797, 1.793, 1.791]}, "saddle": {"direction": ["[0 1 0]", null, "[1 0 0]"], "mean_distance_from_F_to_its_4_nearest_Al_Å": [1.935, 1.938, 1.943]}, "barrier_eV": [2.402, 2.389, 2.374]}}, "run_times": ["r²SCAN relaxation and search for lower states of the perfect supercell, in our DFT code (190 atoms): 118 s on 8 vCPUs (AMD EPYC).", "r²SCAN relaxation and search for lower states, in our DFT code (191 atoms): 109 s on 8 vCPUs (AMD EPYC).", "r²SCAN relaxations and searches for lower states under strain of the perfect supercell, in our DFT code, 4 runs (190 atoms): 194 to 291 s each on 8 vCPUs (AMD EPYC).", "r²SCAN relaxations and searches for lower states under strain, in our DFT code (191 atoms): 580 s on 8 vCPUs (AMD EPYC).", "r²SCAN saddle search and search for lower states, in our DFT code (191 atoms): 399 s on 8 vCPUs (AMD EPYC).", "r²SCAN saddle searches and searches for lower states under strain, in our DFT code (191 atoms): 546 s on 8 vCPUs (AMD EPYC).", "HSE06 relaxation and search for lower states of the perfect supercell, in our DFT code (190 atoms): 35 s on one H200.", "HSE06 relaxation and search for lower states, in our DFT code (191 atoms): 28 s on one H200.", "HSE06 saddle search and search for lower states, in our DFT code (191 atoms): 25 s on one H200.", "PBEsol relaxation and search for lower states of the perfect supercell, in our DFT code (190 atoms): 55 s on 8 vCPUs (AMD EPYC).", "PBEsol relaxation and search for lower states, in our DFT code (191 atoms): 72 s on 8 vCPUs (AMD EPYC).", "PBEsol saddle search and search for lower states, in our DFT code (191 atoms): 53 s on 8 vCPUs (AMD EPYC)."]}